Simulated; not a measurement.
{"formula": "Nb2V3Si", "space_group": "R-3m", "property": "Bader charges", "method": {"name": "r²SCAN, with Bader's analysis of the density", "program": "our DFT code", "known_error": "In our tests on over 100 crystals, our DFT code's and VASP's mean charges of an element differed by 0.01 e in the median, and by about 0.3 e at most, in perchlorates, where our DFT code's match a calculation with all the electrons."}, "notes": ["A Bader charge is not an oxidation state: in a salt it's usually smaller, and in an alloy it also counts how the atoms share the space.", "Our own script averages the atoms' charges, and gives any maximum of the density on a bond between two like atoms of a non-metal or metalloid to those atoms.", "Electrons between the atoms, as in an electride, count as an atom's unless the density has a maximum there."], "structure": {"cell": {"a": 4.897, "c": 12.715}, "sites": [["Nb", "6c", 0, 0, 0.3739], ["V", "9d", 0.5, 0, 0.5], ["Si", "3a", 0, 0, 0]], "relaxed_in": "r²SCAN", "starting_structure": "a calculated one from the Alexandria database"}, "values": {"mean_charges_e": {"Nb": 0.5, "V": 0.14, "Si": -1.41}, "mean_basin_volumes_Å3": {"Nb": 16.4, "V": 12.5, "Si": 17.7}}, "ground_state": {"method": "r²SCAN", "program": "our DFT code", "energy_above_hull_meV_per_atom": 33, "magnetic_order": "none"}, "run_times": {"this_property": ["Our DFT code, r²SCAN single point with Bader charges (6 atoms, 1,024 k-points): 14 s on 4 vCPUs (AMD EPYC)."]}}